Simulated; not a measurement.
{"fragment": "TiI", "formula": "TiI", "face": "C49-TiSi₂(021)", "about": "Part of a network of reactions for the thermal atomic layer deposition of TiSi2 on itself. The slab was cut from the crystal at rev-vdW-DF2's lattice (a = 3.537, b = 13.585, c = 3.572 Å), and is 8.6 Å thick, with its lowest 56% of atoms held and Si outermost. In rev-vdW-DF2 it had the lowest surface energy, by only 0.1%, of 34 endings of 9 low-index faces that aren't polar, each in its smallest cell, at chemical potentials midway between those of the film's equilibria with its two neighbouring solids. In rev-vdW-DF2's tests of this slab with Cl, CO and an adatom, a finer k-mesh than the energies' moved an energy of adsorption by up to 0.010 eV (0.7%), a wider cell (where the site was the same) by 0.01 eV (0.8%), and more held layers by 0.04 eV (3.3%), where the percentages are of those energies' mean size. By rev-vdW-DF2's static energies this ending would take up more Si even at the film's Si-poor limit, so a lone fragment here binds to a face that would probably be partly covered. The solid TiSi2 of a cycle's reactions is the usual form, against which this one's static energy is -0.015 eV an atom in rev-vdW-DF2. The film is taken to be this form of the crystal, though it may grow in another, or be amorphous.", "method": "Plane-wave PAW DFT. rev-vdW-DF2 made the structures and vibrations, from starts that learned potentials proposed, and r²SCAN+rVV10, optB88-vdW and RPBE are single points on those structures. optB88-vdW is close kin to rev-vdW-DF2, so their agreement shows little, and RPBE has no dispersion, so it binds large fragments too weakly. A star marks what is adsorbed. Each fragment is alone in its cell on a clean face, where a film that grows is crowded and rough. Energies are electronic, with no zero-point energy unless they say so. The slab is Ti30Si60, with its lowest 50 atoms held, in a cell of 1.36 nm² by 25 Å, with a dipole correction. Its k-mesh is 2×2 shifted for structures and 3×3 for energies, which are extrapolated from a Gaussian smearing of 0.2 eV. Each energy had a search for lower electronic states. rev-vdW-DF2's also tested for a magnet, and the other methods have spin only where it found one. Free molecules and solids were relaxed in rev-vdW-DF2 too, in cells and meshes of their own, and each method has one cutoff for them and the slab. Atoms count as bonded within 1.22 times the sum of their covalent radii plus 0.1 Å, and hollows of different stacking aren't told apart. Wavenumbers are with the slab held still, so by the reduced mass the stretch of a bond to one of its atoms is too low, by up to about half where that atom is much the lighter.", "search": "The learned potential PET-MAD relaxed 40 starts, which were made by docking it at random sites. It then tried 16 changes to the lowest. Another learned potential relaxed 48 more starts. DFT relaxed 3 of the proposed structures.", "known_errors": ["Against 9 binding energies of H, O and small molecules on Ru, Rh and Ir, derived from measurements, the mean absolute error was 0.33 eV (29% of the mean size) in rev-vdW-DF2, 0.49 (43%) in r²SCAN+rVV10, 0.33 (29%) in optB88-vdW and 0.29 (25%) in RPBE. In rev-vdW-DF2, all of them were too strong. RPBE's error is mostly that of NH₃ and two alkanes, which it binds too weakly or not at all. In rev-vdW-DF2, 7 differences between them of over 0.2 eV (0.61 on average) were 25% off, and 100% had the right sign. So rev-vdW-DF2 missed our pass mark (0.2 eV and 25%, with differences under 50% off and 85% right in sign). Trends between faces are barely tested. No measured case had a halogen, a precursor or a large ligand, or was on Mo or a compound.", "In all 26 whole reactions that were checked against tabulated enthalpies (of metal halides, carbonyls and RuO₄), all four methods put the way from the gaseous precursor to the film too far uphill, by a mean 1.6 to 1.9 eV a molecule (47% to 57% of the mean size). Their spread doesn't show this error, and how it's shared among the steps is unknown.", "A random 75 early fragments were searched again, about three times as hard and from another seed. In rev-vdW-DF2 that found a state over 0.1 eV lower (3% of a mean formation energy) in 6 of them, by at most 0.8 eV. The larger ones among them had had about 50 to 65 starts on PET-MAD, where later ones have 112."], "first_starts_that_became_something_else_on_PET-MAD": {"Ti* + I*": 1}, "formation_energy_eV": {"reaction": "Ti(solid) + HI(g) → TiI* + 0.5 H2(g)", "rev-vdW-DF2": -2.65, "r²SCAN+rVV10": -2.88, "optB88-vdW": -2.7, "RPBE": -2.37, "range": "0.51 eV, 19% of their mean size (0.23 eV without RPBE)", "signs": "agree"}, "in_rev-vdW-DF2": {"bonded": "Ti to 4 Si and 2 Ti", "bonds_to_the_slab_Å": {"Ti1–Si(s)": [2.51, 2.51, 2.63, 2.87], "Ti1–Ti(s)": [2.85, 2.85]}, "own_bonds_Å": {"Ti1–I2": 2.59}, "bader_charge_e": 0.65, "bader_charges_e": {"Ti1": 1.14, "I2": -0.48}, "work_function_eV": {"clean": 4.95, "with_it": 5.14}, "d_band_centre_of_the_bonded_atoms_when_clean_eV": 1.01, "largest_move_of_a_slab_atom_Å": 0.15, "wavenumbers_cm-1": "17 17 94 181 231 312", "poses_and_their_eV_above_it_on_the_structures_mesh": [["Ti to 4 Si and 2 Ti", 0.0], ["Ti to 4 Si and 3 Ti; I to 1 Ti", 0.35]], "structure_Å": "Ti1 0.00 0.00 0.67; I2 0.49 0.56 3.16; Si(s) -0.35 -0.40 -1.90; Ti(s) -0.54 2.17 -1.10; Ti(s) 2.22 -0.23 -1.10; Si(s) -2.32 0.19 -0.27; Si(s) 0.52 -2.27 -0.27; Si(s) 1.84 2.12 0.04"}, "run_times": ["a search for a fragment's poses with the learned potential PET-MAD (92 atoms): 195 s on 16 vCPUs (Intel Xeon).", "relaxations with a learned potential, and not DFT (92 atoms): 7 s on one shared H100.", "rev-vdW-DF2 relaxation of a slab, 4 runs (90 to 92 atoms): 52 to 134 s each on 16 vCPUs (AMD EPYC, Intel Xeon).", "rev-vdW-DF2 single point on a slab, with a search for lower electronic states, 3 runs (90 to 92 atoms): 31 to 307 s each on 16 vCPUs (AMD EPYC, Intel Xeon).", "r²SCAN+rVV10 single point on a slab, with a search for lower electronic states, 2 runs (90 to 92 atoms): 119 to 146 s each on 16 vCPUs (AMD EPYC).", "optB88-vdW single point on a slab, with a search for lower electronic states, 2 runs (90 to 92 atoms): 33 to 43 s each on 16 vCPUs (AMD EPYC).", "RPBE single point on a slab, with a search for lower electronic states, 2 runs (90 to 92 atoms): 44 to 64 s each on 16 vCPUs (AMD EPYC, Intel Xeon).", "rev-vdW-DF2 force constants of an adsorbate by finite differences in the DFT code (92 atoms): 257 s on 16 vCPUs (Intel Xeon)."]}